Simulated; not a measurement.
{"formula": "BaClF", "space_group": "P4/nmm", "property": "the elastic constants, and the bulk, shear and Young's moduli", "method": {"name": "small strains, starting from the crystal as relaxed in revPBE+D3", "program": "our DFT code", "run_in": "revPBE+D3", "as_run": ["Our DFT code strained the relaxed crystal, in revPBE+D3."], "in_general": "The cell is strained slightly along each independent direction, its atoms are relaxed, and the elastic constants are read from the stresses, in the ground state's own method and magnetic order. The moduli are Hill's means for a dense polycrystal at 0 K. They say how a perfect crystal gives at first, and nothing of when it yields or breaks. Our DFT code, VASP or ABINIT gives the forces and stresses, and our own scripts fit the constants to them. Outside our DFT code they also relax the atoms, and they correct VASP's stress for its cutoff."}, "notes": ["Our DFT code strained the relaxed crystal, in revPBE+D3."], "values": {"bulk_modulus_in_GPa": 41, "shear_modulus_in_GPa": 19, "Young's_modulus_in_GPa": 49}, "structure": {"origin_choice": 2, "cell": {"a": 4.407, "c": 7.303}, "sites": [["Ba", "2c", 0.25, 0.25, 0.2064], ["Cl", "2c", 0.25, 0.25, 0.6442], ["F", "2a", 0.75, 0.25, 0]], "relaxed_in": "revPBE+D3", "starting_structure": "a measured one from the Crystallography Open Database"}, "notes_on_the_results": {"notes": ["Elastic constants in GPa (atoms relaxed under strains of about 1%, x along a and y in the plane of a and b): C₁₁ = 66.7, C₁₂ = 23.1, C₁₃ = 31.9, C₃₃ = 62.5, C₄₄ = 18.0, C₆₆ = 22.0.", "A polycrystal, by Hill's mean: bulk modulus 41.0 GPa, shear modulus 18.7 GPa, Young's modulus 48.6 GPa, Poisson's ratio 0.30."]}, "run_times": {"this_calculation": ["Our DFT code, revPBE+D3 relaxation in a fixed cell for the elastic constants, 5 runs (6 atoms, 128 k-points): from 3 s (1 step) to 19 s (4 steps) on 4 vCPUs (Intel Xeon), summing to 69 s."]}}